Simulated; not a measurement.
{"formula": "Sc3FeGa3Sn2", "space_group": "P-62m", "property": "orbital make-up of the electronic states", "method": {"name": "r²SCAN, with Löwdin's projections of the states", "program": "our DFT code", "known_error": "In our tests on 61 crystals, our DFT code and VASP agreed within 0.05 eV on a centre and 1 point on a share nine times in ten, but another choice of orbitals often changes a share by 10 to 60% of itself, and typically moves a centre by 0.1 eV, or by 0.3 for an early metal's d and 0.7 for a metal's p."}, "notes": ["Our DFT code projects the states on free atoms' orbitals, made orthogonal by Löwdin's method, and our own script averages over energy, so counts and shares are approximate.", "A shell's centre is the mean energy of the middle 80% of its filled states, over all its element's atoms, and its marks are the means around their 10% and 90% points. Its count includes its share of the bonds, so a formally empty shell has one too.", "Energies are from the Fermi level, and states are counted down to −12 eV, or −17 for Sc 3d, Ga 4s, Ga 4p, Sn 5s and Sn 5p. A shell may have gaps between its marks, so its centre is a mean and needn't be a level. Weight in a distant band can pull a mark far out, and the centre too.", "Densities of states are of both spins, and are converged to about 5%, except beside narrow peaks and in dips. Those at the Fermi level are averaged over about 0.1 eV, so beside a steep edge they take in its tail.", "The rest of the states lies in shells that aren't named, such as most elements' outer s, or in no orbital, as between the atoms. Most metals' empty p shells aren't projected on, so their neighbours' counts and shares take in part of that weight.", "The d shell of Sc is wide enough to take in part of the neighbours' states, so its weight in the filled states and at the Fermi level can be too high.", "These states are calculated without spin–orbit coupling, which would split Sn 5p.", "The remaining notes are on the crystal's structure and ground state.", "r²SCAN puts the magnetic metals Cr, Fe and Co too low in energy beside many of their compounds, so one that has been made can seem unstable, most of all where that element is among its competing phases.", "r²SCAN can give a metal moments that are too large, or that the real one lacks, and can choose the wrong order."], "values": {"filled_shells": {"Sc 3d": {"electrons_per_atom": 1.9, "centre_eV": -1.78, "lower_mark_eV": -5.6, "upper_mark_eV": -0.4}, "Fe 3d": {"electrons_per_atom": 6.9, "centre_eV": -1.46, "lower_mark_eV": -2.9, "upper_mark_eV": -0.4}, "Ga 4s": {"electrons_per_atom": 1.1, "centre_eV": -6.64, "lower_mark_eV": -9.8, "upper_mark_eV": -2.1}, "Ga 4p": {"electrons_per_atom": 2.3, "centre_eV": -3.45, "lower_mark_eV": -8.2, "upper_mark_eV": -0.9}, "Sn 5s": {"electrons_per_atom": 1.3, "centre_eV": -7.83, "lower_mark_eV": -9.8, "upper_mark_eV": -3.8}, "Sn 5p": {"electrons_per_atom": 3.1, "centre_eV": -2.74, "lower_mark_eV": -6.4, "upper_mark_eV": -0.7}}, "states_at_the_fermi_level_per_eV_per_atom": 0.14, "mean_states_per_eV_per_atom_in_ranges_from_the_fermi_level": {"−1.5 to 0 eV": 0.75, "−0.3 to 0 eV": 0.41, "0 to 0.3 eV": 0.2, "0 to 1.5 eV": 0.5}, "shares_at_the_fermi_level_percent": {"Sc 3d": 54, "Fe 3d": 20, "Sn 5p": 9, "Ga 4p": 8, "Ga 4s": 2, "the rest": 5}, "states_at_the_fermi_level_per_eV_per_atom_of_its_element": {"Sc 3d": 0.22, "Fe 3d": 0.25, "Ga 4s": 0.01, "Ga 4p": 0.034, "Sn 5s": 0.002, "Sn 5p": 0.058}}, "structure": {"cell": {"a": 7.015, "c": 4.066}, "sites": [["Sc", "3f", 0.3706, 0, 0], ["Fe", "1a", 0, 0, 0], ["Ga", "3g", 0.7789, 0, 0.5], ["Sn", "2d", "1/3", "2/3", 0.5]], "relaxed_in": "r²SCAN", "starting_structure": "a calculated one from the Alexandria database"}, "ground_state": {"method": "r²SCAN", "program": "our DFT code", "energy_above_hull_meV_per_atom": 82, "magnetic_order": "antiferromagnetic"}, "notes_on_the_results": {"notes": ["Within 1.5 eV of the Fermi level the density of states, per eV and atom and averaged over about 0.1 eV, is highest (0.95) at −1.15 eV. It stays above half of that from −2.68 to −0.18 eV, which reaches beyond those 1.5 eV. Within 1.5 eV of the Fermi level it is lowest (0.14) at the Fermi level."]}, "run_times": {"this_property": ["Our DFT code, r²SCAN single point with density of states (18 atoms, 180 k-points, 968-point k-mesh for the density of states, spin-polarised): 90 s on 16 vCPUs (AMD EPYC)."]}}